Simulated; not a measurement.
{"formula": "Ag3PS4", "space_group": "Pmn2_1", "property": "relaxed structure and formation energy", "method": {"name": "r²SCAN", "program": "dft", "known_error": "On compounds other than oxides and halides in our tests, it missed measured formation enthalpies by 0.06 eV per atom and volumes by 1.6% on average. Its competing phases and elements may have used one too. Put on one zero, their energies agreed within 0.13 meV per atom in nine of ten, but about one magnetic run in fifty ended in another state."}, "notes": ["The hull is built from a list of measured and predicted phases of these elements, in the same method. Most of those were relaxed by a learned potential and then loosely by DFT, which in a few left the potential's cell as it was.", "In our tests the cohesive energies of 22 transition metals missed by 0.4 eV per atom on average, and a compound carries its elements' errors in proportion.", "A label such as Ag1 counts that element's sites, in the structure's order.", "The formation energy is relative to fcc Ag, black P (measured enthalpies usually start from red P or else from white P, which lies higher) and orthorhombic S₈.", "Our list of phases has no other structure of this formula, so none was compared.", "r²SCAN puts Cu's and Ag's filled d levels too high, so such a compound's gap is typically 0.6 to 1.1 eV too narrow, and can close."], "values": {"formation_energy_eV_per_atom": -0.266, "energy_above_hull_meV_per_atom": 0, "cohesive_energy_eV_per_atom": 3.24, "band_gap_eV": 1.52, "gap_is_direct": true, "least_direct_gap_eV": 1.52, "density_g_per_cm3": 4.66, "volume_Å3_per_atom": 21.48, "magnetic_order": "none", "dimensions_of_bonding": 3, "is_polar": true, "nearest_neighbours_Å": {"P–S": 2.05, "Ag–S": 2.52}, "neighbours": {"Ag1": "4 S (1 at 2.55, 2 at 2.57 and 1 at 2.64 Å) [AgS₄ tetrahedron, angles 103 to 114°]", "Ag2": "4 S (2 at 2.52, 1 at 2.59 and 1 at 2.62 Å) [AgS₄ tetrahedron, angles 97 to 125°]", "P": "4 S (1 at 2.05, 1 at 2.06 and 2 at 2.07 Å)", "S1": "1 P at 2.06 Å and 3 Ag (2 at 2.52 and 1 at 2.64 Å)", "S2": "1 P at 2.05 Å and 3 Ag (1 at 2.55 and 2 at 2.62 Å)", "S3": "1 P at 2.07 Å and 3 Ag (1 at 2.52, 1 at 2.57 and 1 at 2.59 Å)"}, "shortest_distances_of_other_pairs_Å": {"Ag–Ag": 3.43}, "lowest_mixture_of_other_formulas": [{"formula": "Ag7P3S11", "space_group": "C2/c", "share_of_atoms": 0.75, "formation_energy_eV_per_atom": -0.255}, {"formula": "Ag7PS6", "space_group": "P2_13", "share_of_atoms": 0.25, "formation_energy_eV_per_atom": -0.218, "structure_is_from": "the Materials Project"}], "energy_above_that_mixture_meV_per_atom": -21}, "measured": ["Measured at an unlisted temperature: a = 7.647 Å, b = 6.858 Å and c = 6.506 Å (Jörgens and Mewis, Solid State Sciences, 2007; COD 1510028). The relaxed volume is 0.7% larger. In the measured cell, the relaxed fractional coordinates put every atom within 0.04 Å of its measured place.", "The measured optical gap is 2.43 eV, at room temperature, by diffuse reflectance, taken here to be of the form with space group Pmn2_1 (Yang et al., Dalton Transactions, 2021).", "Measured: volume 21.32 Å³/atom (diffraction)."], "structure": {"cell": {"a": 7.64, "b": 6.902, "c": 6.518}, "sites": [["Ag", "2a", 0, 0.1469, 0], ["Ag", "4b", 0.2245, 0.3006, 0.4476], ["P", "2a", 0, 0.806, 0.4711], ["S", "2a", 0, 0.0776, 0.6022], ["S", "2a", 0, 0.8084, 0.157], ["S", "4b", 0.2202, 0.6577, 0.5694]], "relaxed_in": "r²SCAN", "before_relaxation": {"source": "a measured one from the Crystallography Open Database", "space_group": "Pmn2_1", "cell": {"a": 7.647, "b": 6.858, "c": 6.506}, "sites": [["Ag", "2a", 0, 0.145, 0], ["Ag", "4b", 0.2286, 0.2983, 0.4502], ["P", "2a", 0, 0.8052, 0.4756], ["S", "2a", 0, 0.0781, 0.6032], ["S", "2a", 0, 0.8068, 0.1616], ["S", "4b", 0.2193, 0.6574, 0.5724]]}}, "notes_on_the_results": {"notes": ["DFT reaches this structure both by itself and after a learned potential has taken the relaxation's first steps. No distortion of lower symmetry was looked for, except any that an order of spins or orbitals brings, so the crystal may be unstable against one.", "Through its 4 S, each Ag shares corners with 8 Ag (Ag–S–Ag 86 to 116°) and 4 P. Through its 4 S, P shares corners with 12 Ag.", "No moments survive from a start with parallel spins.", "The band gap is direct, at Γ."]}, "run_times": {"relaxation_and_ground_state": ["r²SCAN single point, 3 runs (16 atoms): from 16 s (36 k-points, spin-polarised) to 82 s (120 k-points) on 4 vCPUs, summing to 1.9 min.", "r²SCAN relaxation, 2 runs (16 atoms): 61 s (3×3×3 k-mesh, 6 steps) and 1.9 min (36 k-points, 9 steps) on 4 vCPUs (Intel Xeon).", "r²SCAN single point with band energies (16 atoms, 36 k-points, bands at 55 k-points): 20 s on 16 vCPUs (AMD EPYC).", "r²SCAN single point with band energies (16 atoms, 36 k-points, bands at 4 k-points): 23 s on 4 vCPUs (Intel Xeon).", "Together these used 26 vCPU-minutes."]}}